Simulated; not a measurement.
{"series": "Ions by the loss of a monomer from the dimer of AlMe₃₋ₙClₙ, in the gas", "what_changes": "the number of Me ligands that Cl replaces, n", "about": "These values are gathered from the members' own records, and the series may have further members that aren't given here. A pair of members is compared in the methods that have both. The methods disagree on it if two put it in opposite orders, each by more than any stated margin, and it's otherwise too close to tell if one is within that margin. Signs are counted likewise. A percentage is null where the mean size is within the margin. Agreement between methods doesn't show that they're right.", "quantities": [{"quantity": "the threshold at 0 K of dissociative ionisation, in eV", "methods_and_checks": ["A threshold is the least energy that an electron has to bring for the parts at rest, with no barrier or resonance calculated, and a negative one means that the step gives out energy. Single points in PySCF, in a triple-zeta basis with diffuse functions (quadruple zeta for CCSD(T)), on ωB97X-D3(BJ) structures, with a shared spin–orbit shift and, unless the value is vertical, zero-point energy. A member may never have been made. Each ion has the lowest form that any start reached. Other isomers weren't searched for, and may lie lower. The check that follows covers only the members that are marked as within it. On 16 measured thresholds of dissociative ionisation (of halomethanes, three hydrides and three carbonyls), ωB97M-V is off by a mean of 0.25 eV (2.1%), which passes the limit of 3% that was set beforehand, as do its trends."], "members": [{"member": "e⁻ + Al2Me6 → AlMe3⁺ + AlMe3 + 2 e⁻", "ωB97M-V": 9.75, "PBE0-D3(BJ)": 9.7, "r²SCAN-D4": 9.63, "B2GP-PLYP-D3(BJ)": 9.68, "CCSD(T)": 9.81}, {"member": "e⁻ + [AlMe2Cl]2 → AlMe2Cl⁺ + AlMe2Cl + 2 e⁻", "ωB97M-V": 10.82, "PBE0-D3(BJ)": 10.7, "r²SCAN-D4": 10.57, "B2GP-PLYP-D3(BJ)": 10.78, "CCSD(T)": 10.87}, {"member": "e⁻ + Al2Cl6 → AlCl3⁺ + AlCl3 + 2 e⁻", "ωB97M-V": 12.73, "PBE0-D3(BJ)": 12.6, "r²SCAN-D4": 12.48, "B2GP-PLYP-D3(BJ)": 12.77, "CCSD(T)": 12.85}], "agreement": {"margin": 0.05, "all methods": {"on_each_member's_sign": {"agree": 3, "disagree": 0}, "on_each_pair's_order": {"agree": 3, "disagree": 0}}, "PBE0-D3(BJ) against ωB97M-V": {"on_each_member's_sign": {"agree": 3, "disagree": 0}, "on_each_pair's_order": {"agree": 3, "disagree": 0}, "mean_difference": -0.1, "mean_absolute_difference_as_percent_of_the_mean_size": 0.9, "mean_absolute_difference_in_changes_between_members_as_percent_of_their_mean_size": 2.7}, "r²SCAN-D4 against ωB97M-V": {"on_each_member's_sign": {"agree": 3, "disagree": 0}, "on_each_pair's_order": {"agree": 3, "disagree": 0}, "mean_difference": -0.207, "mean_absolute_difference_as_percent_of_the_mean_size": 1.9, "mean_absolute_difference_in_changes_between_members_as_percent_of_their_mean_size": 4.4}, "B2GP-PLYP-D3(BJ) against ωB97M-V": {"on_each_member's_sign": {"agree": 3, "disagree": 0}, "on_each_pair's_order": {"agree": 3, "disagree": 0}, "mean_difference": -0.0233, "mean_absolute_difference_as_percent_of_the_mean_size": 0.5, "mean_absolute_difference_in_changes_between_members_as_percent_of_their_mean_size": 3.7}, "CCSD(T) against ωB97M-V": {"on_each_member's_sign": {"agree": 3, "disagree": 0}, "on_each_pair's_order": {"agree": 3, "disagree": 0}, "mean_difference": 0.0767, "mean_absolute_difference_as_percent_of_the_mean_size": 0.7, "mean_absolute_difference_in_changes_between_members_as_percent_of_their_mean_size": 2.3}}}, {"quantity": "the threshold at 0 K of dissociative attachment, with the electron on what remains, in eV", "methods_and_checks": ["A threshold is the least energy that an electron has to bring for the parts at rest, with no barrier or resonance calculated, and a negative one means that the step gives out energy. Single points in PySCF, in a triple-zeta basis with diffuse functions (quadruple zeta for CCSD(T)), on ωB97X-D3(BJ) structures, with a shared spin–orbit shift and, unless the value is vertical, zero-point energy. A member may never have been made. Each ion has the lowest form that any start reached. Other isomers weren't searched for, and may lie lower. Thresholds of attachment aren't checked against measurements."], "members": [{"member": "e⁻ + Al2Me6 → AlMe3⁻ + AlMe3", "ωB97M-V": 1.04, "PBE0-D3(BJ)": 0.95, "r²SCAN-D4": 0.91, "B2GP-PLYP-D3(BJ)": 0.95, "CCSD(T)": 0.87}, {"member": "e⁻ + [AlMe2Cl]2 → AlMe2Cl⁻ + AlMe2Cl", "ωB97M-V": 1.1, "PBE0-D3(BJ)": 0.95, "r²SCAN-D4": 0.88, "B2GP-PLYP-D3(BJ)": 1.05, "CCSD(T)": 0.95}, {"member": "e⁻ + Al2Cl6 → AlCl3⁻ + AlCl3", "ωB97M-V": 0.1, "PBE0-D3(BJ)": -0.05, "r²SCAN-D4": -0.12, "B2GP-PLYP-D3(BJ)": 0.07, "CCSD(T)": -0.01}], "agreement": {"margin": 0.05, "all methods": {"on_each_member's_sign": {"agree": 2, "disagree": 1}, "on_each_pair's_order": {"agree": 2, "disagree": 0, "too_close_to_tell": 1}}, "PBE0-D3(BJ) against ωB97M-V": {"on_each_member's_sign": {"agree": 2, "disagree": 0, "too_close_to_tell": 1}, "on_each_pair's_order": {"agree": 2, "disagree": 0, "too_close_to_tell": 1}, "mean_difference": -0.13, "mean_absolute_difference_as_percent_of_the_mean_size": 17.4, "mean_absolute_difference_in_changes_between_members_as_percent_of_their_mean_size": 6.0}, "r²SCAN-D4 against ωB97M-V": {"on_each_member's_sign": {"agree": 2, "disagree": 1}, "on_each_pair's_order": {"agree": 2, "disagree": 0, "too_close_to_tell": 1}, "mean_difference": -0.19, "mean_absolute_difference_as_percent_of_the_mean_size": 25.4, "mean_absolute_difference_in_changes_between_members_as_percent_of_their_mean_size": 9.0}, "B2GP-PLYP-D3(BJ) against ωB97M-V": {"on_each_member's_sign": {"agree": 3, "disagree": 0}, "on_each_pair's_order": {"agree": 3, "disagree": 0}, "mean_difference": -0.0567, "mean_absolute_difference_as_percent_of_the_mean_size": 7.6, "mean_absolute_difference_in_changes_between_members_as_percent_of_their_mean_size": 6.0}, "CCSD(T) against ωB97M-V": {"on_each_member's_sign": {"agree": 2, "disagree": 0, "too_close_to_tell": 1}, "on_each_pair's_order": {"agree": 3, "disagree": 0}, "mean_difference": -0.143, "mean_absolute_difference_as_percent_of_the_mean_size": 19.2, "mean_absolute_difference_in_changes_between_members_as_percent_of_their_mean_size": 6.0}}}]}